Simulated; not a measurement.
{"formula": "Al2CrO5", "space_group": "C2/c", "property": "phonon spectrum", "method": {"name": "harmonic phonons by finite displacements in r²SCAN+U", "program": "The DFT code for the forces and phonopy 4.13 for the interpolation, with our own scripts for the force constants and sums", "known_error": "In our tests of r²SCAN on magnetic insulators, mostly with a U, the highest optical frequency at Γ, without any longitudinal shift, was typically 1% from the measured one and at worst 35% (17 crystals), and the entropy, which lacks the spins' part, up to 22% too low (4)."}, "notes": ["The force constants are from frozen waves at 6 distinct wavevectors, on a superlattice that is at least 9 Å across.", "The LO–TO splitting is from Born charges and ε∞ found by perturbation theory with PBEsol+U, on the crystal as relaxed in PBEsol+U, with a U of 2.8 eV on Cr, so the longitudinal modes and the highest frequency are less sure than the rest.", "The optical frequencies at Γ are without the shift of the longitudinal modes.", "On a superlattice under 10 Å across the displacements may be off by 5% or more, since it has few of the long waves on which they rest.", "The sums over the modes are given whether or not the crystal survives to each temperature, and leave out anharmonicity, thermal expansion and the spins' part.", "An instability between the calculated wavevectors could be missed, as could a weak one to a uniform strain.", "The Debye temperature is that of a Debye spectrum with the same mean frequency, and can lie far from the usual one, which rests on the sound waves.", "The dispersion's lines are in the reciprocal axes of the conventional cell, and run from Γ up to the wave that doubles the primitive cell. A point with * is interpolated, which is least sure for the lowest branches, and can make a real mode imaginary. At ζ = 0 the longitudinal modes have their shift for that direction. On a superlattice under 10 Å across, a low mode with * can be off by half or more, as one was in our test of HfVGe.", "Wavevectors q are in the reciprocal axes of the conventional cell.", "The remaining notes are on the crystal's structure and ground state.", "r²SCAN+U can choose the wrong magnetic order, or give one to a crystal that really has none."], "caution": "The crystal's structure or ground state is in some doubt; see the notes after the results.", "values": {"has_imaginary_modes": false, "highest_frequency_cm-1": 842, "optical_frequencies_at_gamma_cm-1": [180, 236, 238, 264, 279, 287, 290, 317, 318, 331, 358, 360, 364, 380, 382, 388, 404, 425, 426, 451, 452, 453, 487, 499, 516, 524, 527, 546, 547, 555, 570, 585, 593, 600, 632, 640, 642, 658, 669, 699, 710, 740, 765, 771, 796], "highest_longitudinal_frequency_at_gamma_cm-1": 837, "frequencies_at_zone_boundary_cm-1": {"q = (1, 0, 0)": [109, 167, 170, 209, 243, 247, 248, 282, 300, 304, 306, 317, 352, 359, 363, 367, 374, 400, 413, 414, 423, 428, 433, 453, 453, 467, 485, 508, 516, 519, 527, 548, 555, 575, 580, 595, 625, 630, 652, 664, 686, 686, 709, 714, 766, 779, 782, 842], "q = (0, 0, 1/2)": [142, 142, 148, 148, 245, 245, 281, 281, 283, 283, 301, 301, 320, 320, 367, 367, 386, 386, 403, 403, 426, 426, 458, 458, 490, 490, 520, 520, 523, 523, 529, 529, 580, 580, 591, 591, 609, 609, 656, 656, 689, 689, 716, 716, 769, 769, 809, 809], "q = (1/2, 1/2, 0)": [152, 183, 184, 218, 231, 232, 239, 274, 282, 285, 300, 317, 335, 350, 357, 359, 370, 375, 398, 405, 415, 434, 453, 455, 463, 474, 486, 512, 516, 528, 532, 539, 554, 587, 606, 610, 617, 621, 648, 673, 674, 709, 714, 747, 761, 776, 786, 802], "q = (1, 0, 1/2)": [165, 165, 191, 191, 234, 234, 287, 287, 298, 298, 315, 315, 359, 359, 379, 379, 400, 400, 407, 407, 427, 427, 442, 442, 454, 454, 491, 491, 512, 512, 550, 550, 564, 564, 603, 603, 610, 610, 639, 639, 683, 683, 724, 724, 763, 763, 824, 824], "q = (1/2, 1/2, 1/2)": [194, 198, 202, 213, 229, 250, 252, 265, 281, 292, 300, 314, 316, 329, 350, 356, 364, 393, 400, 425, 428, 439, 444, 460, 464, 470, 483, 488, 518, 519, 529, 550, 570, 576, 587, 594, 609, 630, 653, 654, 684, 692, 734, 753, 766, 771, 786, 798]}, "dispersion_cm-1": {"(ζ, 0, 0)": {"ζ = 0": [0, 0, 0, 181, 236, 238, 264, 279, 287, 290, 317, 328, 331, 358, 364, 367, 382, 385, 388, 425, 426, 431, 451, 452, 453, 488, 499, 516, 524, 546, 547, 555, 570, 579, 585, 600, 613, 632, 640, 642, 669, 689, 699, 710, 765, 771, 796, 836], "ζ = 1/2*": [86, 104, 172, 192, 215, 225, 269, 291, 292, 301, 304, 320, 337, 353, 368, 372, 384, 388, 398, 414, 418, 430, 430, 449, 464, 478, 480, 511, 526, 543, 548, 559, 566, 572, 577, 589, 625, 630, 649, 651, 667, 690, 706, 734, 754, 772, 789, 839], "ζ = 1": [109, 167, 170, 209, 243, 247, 248, 282, 300, 304, 306, 317, 352, 359, 363, 367, 374, 400, 413, 414, 423, 428, 433, 453, 453, 467, 485, 508, 516, 519, 527, 548, 555, 575, 580, 595, 625, 630, 652, 664, 686, 686, 709, 714, 766, 779, 782, 842]}, "(0, ζ, 0)": {"ζ = 0": [0, 0, 0, 180, 236, 239, 264, 279, 290, 308, 318, 331, 336, 358, 360, 365, 380, 388, 402, 404, 425, 426, 452, 453, 458, 487, 512, 516, 527, 546, 547, 555, 561, 570, 593, 600, 631, 640, 642, 658, 669, 689, 699, 740, 765, 771, 775, 796], "ζ = 1/2*": [151, 173, 180, 217, 230, 237, 250, 281, 282, 290, 293, 307, 327, 345, 355, 365, 376, 385, 389, 414, 417, 439, 451, 461, 464, 481, 496, 497, 510, 517, 532, 553, 561, 585, 590, 605, 616, 631, 642, 666, 685, 707, 714, 762, 766, 771, 778, 798], "ζ = 1": [109, 167, 170, 209, 243, 247, 248, 282, 300, 304, 306, 317, 352, 359, 363, 367, 374, 400, 413, 414, 423, 428, 433, 453, 453, 467, 485, 508, 516, 519, 527, 548, 555, 575, 580, 595, 625, 630, 652, 664, 686, 686, 709, 714, 766, 779, 782, 842]}, "(0, 0, ζ)": {"ζ = 0": [0, 0, 0, 204, 236, 238, 269, 279, 287, 290, 317, 322, 331, 358, 364, 364, 380, 382, 388, 425, 426, 440, 451, 452, 453, 499, 499, 516, 524, 539, 546, 547, 570, 585, 589, 600, 632, 640, 642, 658, 669, 699, 700, 710, 765, 771, 790, 796], "ζ = 1/4*": [75, 76, 132, 197, 198, 261, 264, 279, 289, 299, 304, 324, 330, 337, 360, 367, 369, 388, 391, 420, 432, 433, 448, 460, 465, 494, 507, 515, 529, 533, 541, 545, 571, 576, 590, 604, 615, 621, 647, 660, 678, 697, 712, 712, 766, 771, 797, 805], "ζ = 1/2": [142, 142, 148, 148, 245, 245, 281, 281, 283, 283, 301, 301, 320, 320, 367, 367, 386, 386, 403, 403, 426, 426, 458, 458, 490, 490, 520, 520, 523, 523, 529, 529, 580, 580, 591, 591, 609, 609, 656, 656, 689, 689, 716, 716, 769, 769, 809, 809]}}, "density_of_states": {"bin_width_cm-1": 50, "percent_of_modes": [0, 0, 2, 4, 6, 8, 8, 10, 9, 9, 9, 8, 7, 6, 4, 7, 2]}, "mean_frequency_cm-1": 469, "mean_frequency_by_element_cm-1": {"Al": 414, "Cr": 343, "O": 516}, "debye_temperature_of_the_mean_frequency_K": 900, "widest_gap_cm-1": 0, "zero_point_energy_meV_per_atom": 87.3, "vibrational_free_energy_meV_per_atom": {"50 K": 87, "100 K": 87, "200 K": 83, "298 K": 74, "600 K": 14, "1000 K": -119}, "vibrational_entropy_J_per_K_mol_atoms": {"50 K": 0.2, "100 K": 1.4, "200 K": 6.3, "298 K": 11.8, "600 K": 25.6, "1000 K": 37.5}, "isochoric_heat_capacity_J_per_K_mol_atoms": {"50 K": 0.6, "100 K": 3.6, "200 K": 11.3, "298 K": 16.5, "600 K": 22.2, "1000 K": 23.9}, "isochoric_specific_heat_at_298_K_J_per_g_K": 0.708, "mean_on_site_force_constant_N_per_m": {"Al": 313, "Cr": 448, "O": 280}, "rms_displacement_along_one_axis_at_298_K_Å": {"Al": 0.057, "Cr": 0.052, "O": 0.062}, "rms_displacement_along_one_axis_at_0_K_Å": {"Al": 0.042, "Cr": 0.035, "O": 0.049}, "rms_displacement_by_axis_at_298_K_Å": {"Al": {"a": 0.056, "b": 0.059, "c": 0.058}, "Cr": {"a": 0.054, "b": 0.047, "c": 0.057}, "O": {"a": 0.064, "b": 0.06, "c": 0.063}}}, "structure": {"cell": {"a": 9.45, "b": 4.896, "c": 6.751, "beta": 111.66}, "sites": [["Al", "8f", 0.1286, 0.4882, 0.2156], ["Cr", "4a", 0, 0, 0], ["O", "4e", 0, 0.8012, 0.25], ["O", "8f", 0.0843, 0.3472, 0.4467], ["O", "8f", 0.1882, 0.1505, 0.1543]], "relaxed_in": "r²SCAN+U (U = 1 eV on Cr)", "starting_structure": "a calculated one from the Alexandria database"}, "ground_state": {"method": "r²SCAN+U", "program": "dft", "energy_above_hull_meV_per_atom": 50, "magnetic_order": "ferromagnetic", "kind_of_order_is_decided_in_this_method": false}, "notes_on_the_results": {"notes": ["The zone's boundary is listed only where a wave doubles the cell. The softest mode there has 65% of its kinetic energy on Cr, 19% on O and 16% on Al, and moves the atoms mostly along c. Cr moves furthest.", "The spectrum has no gap wider than 6 cm⁻¹.", "The forces are those of its calculated ferromagnetic order at 0 K.", "The remaining notes are on the crystal's structure and ground state.", "The magnetic order is undecided, since the lowest states are too close to rank with confidence.", "The gap depends on the order: in r²SCAN+U and on the same k-points, another state, with opposed spins and no net moment, has a gap that is 0.25 eV wider.", "In our tests on oxides of tetravalent or pentavalent Cr, so narrow a gap in r²SCAN with a U was typically a quarter of HSE06's. So it may be several times too narrow, though the only one that we could set against measurement was too wide."]}, "run_times": {"this_property": ["r²SCAN+U single point, 119 runs (spin-polarised): from 20 s (16 atoms, 480 k-points) to 2.0 min (32 atoms, 240 k-points) on 16 vCPUs (AMD EPYC), summing to 2.7 h.", "PBEsol+U single point, 4 runs (16 atoms, spin-polarised): from 8 s (45 k-points, light settings) to 11 s (72 k-points) on 4 vCPUs (AMD EPYC), summing to 39 s.", "PBEsol+U single point, 2 runs (16 atoms, spin-polarised): 12 s (360 k-points) and 13 s (288 k-points) on 16 vCPUs (AMD EPYC).", "PBEsol+U search for the lowest filling of the orbitals, 2 runs (16 atoms, 18 k-points, spin-polarised, light settings): 5 to 23 s each on 4 vCPUs (AMD EPYC).", "PBEsol+U relaxation (16 atoms, 135 k-points, spin-polarised, 5 steps): 11 s on 16 vCPUs (AMD EPYC).", "PBEsol+U single point with band energies, 3 runs (16 atoms, 288 k-points, spin-polarised): from 10 s (bands at 45 k-points) to 19 s (bands at 254 k-points) on 16 vCPUs (AMD EPYC), summing to 40 s.", "PBEsol+U DFPT permittivity and Born charges with their ground state (16 atoms, 288 k-points, further k-points of its own for the field's response, spin-polarised): 75 s on 16 vCPUs (AMD EPYC).", "phonopy, phonon spectrum and thermal properties from given force constants (16 atoms): 11 s on 4 vCPUs (AMD EPYC).", "phonopy, phonon density of states from given force constants (16 atoms): 6 s on 4 vCPUs (AMD EPYC).", "phonopy, phonon dispersion from given force constants (16 atoms): 1 s on 4 vCPUs (AMD EPYC).", "Together these used 45 vCPU-hours."]}}